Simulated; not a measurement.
{"formula": "Ti4SnSbN2", "space_group": "P-6m2", "property": "Mössbauer parameters", "of": {"nucleus": "119Sn"}, "method": {"name": "r²SCAN", "program": "dft", "known_error": "In our tests its isomer shifts missed 27 measured ones by 0.12 mm/s on average, and its splittings were typically a quarter off, and too large for tin(II)."}, "notes": ["The parameters are for atoms at rest. Velocities are for the γ ray of 23.87 keV. The splitting has the sign of eQVzz, for the excited level's tabulated quadrupole moment Q of −132 mb (Stone, IAEA, INDC(NDS)-0833, 2021).", "The isomer shift is against CaSnO₃ or SnO₂, from the density at the nucleus by a straight line that is fitted to the measured shifts of 27 sites. How well it ranks similar crystals hasn't been tested.", "Spin–orbit coupling is left out, which can move the gradients at and beside Sn and Sb. In our tests it moved some heavy elements' by next to nothing, and Bi's in Bi₂Se₃ by over half."], "values": {"sites": {"Sn": {"isomer_shift_mm_per_s": 2.05, "quadrupole_splitting_mm_per_s": 2.37, "Vzz_1e21_V_per_m2": -28.6, "asymmetry": 0, "Vzz_axis": "along c"}}}, "structure": {"cell": {"a": 3.21, "c": 13.025}, "sites": [["Ti", "2g", 0, 0, 0.3329], ["Ti", "2h", "1/3", "2/3", 0.1769], ["Sn", "1a", 0, 0, 0], ["Sb", "1d", "1/3", "2/3", 0.5], ["N", "2i", "2/3", "1/3", 0.2544]], "relaxed_in": "r²SCAN", "starting_structure": "a calculated one from the Open Quantum Materials Database"}, "ground_state": {"method": "r²SCAN", "program": "dft", "energy_above_hull_meV_per_atom": 67, "magnetic_order": "none"}, "notes_on_the_results": {"notes": ["By Löwdin's projections, Sn's valence shell holds 1.47 s and 2.95 p electrons, of which the p orbital along the axis of Vzz holds 1.27 electrons, and the two across it 0.84 each on average. These counts move charge from anions to cations, so they compare only between sites with like neighbours, and to about 0.03 electron. In our tests such counts followed large changes of a gradient, but not always those of about 10%. In a few test crystals an s electron was worth about +3.6 mm/s of shift, and a p electron −0.4."]}, "run_times": {"this_property": ["r²SCAN single point with electric field gradients (8 atoms, 4,375 k-points): 18 s on 16 vCPUs (AMD EPYC).", "r²SCAN single point with electric field gradients (8 atoms, 2,000 k-points): 31 s on 4 vCPUs (AMD EPYC).", "r²SCAN single point (8 atoms, 900 k-points): 26 s on 4 vCPUs (AMD EPYC).", "Together these used 8.6 vCPU-minutes."]}}